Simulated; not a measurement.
{"formula": "CuMnNbS4", "space_group": "Imma", "property": "orbital make-up of the electronic states", "method": {"name": "r²SCAN, with Löwdin's projections of the states", "program": "our DFT code", "known_error": "In our tests on 61 crystals, our DFT code and VASP agreed within 0.05 eV on a centre and 1 point on a share nine times in ten, but another choice of orbitals often changes a share by 10 to 60% of itself, and typically moves a centre by 0.1 eV, or by 0.3 for an early metal's d and 0.7 for a metal's p."}, "notes": ["Our DFT code projects the states on free atoms' orbitals, made orthogonal by Löwdin's method, and our own script averages over energy, so counts and shares are approximate.", "A shell's centre is the mean energy of the middle 80% of its filled states, over all its element's atoms, and its marks are the means around their 10% and 90% points. Its count includes its share of the bonds, so a formally empty shell has one too.", "Energies are from the Fermi level, and states are counted down to −12 eV, or −17 for Nb 4d and S 3p. A shell may have gaps between its marks, so its centre is a mean and needn't be a level. Weight in a distant band can pull a mark far out, and the centre too.", "Densities of states are of both spins, and are converged to about 5%, except beside narrow peaks and in dips. Those at the Fermi level are averaged over about 0.1 eV, so beside a steep edge they take in its tail.", "The rest of the states lies in shells that aren't named, such as most elements' outer s, or in no orbital, as between the atoms. Most metals' empty p shells aren't projected on, so their neighbours' counts and shares take in part of that weight.", "The remaining notes are on the crystal's structure and ground state.", "Without a U, r²SCAN can turn an insulating sulfide or selenide with moments into a metal, as r²SCAN did GaV₄S₈ in our tests, though most such metals had no gap in HSE06 either.", "r²SCAN can give a metal moments that are too large, or that the real one lacks, and can choose the wrong order."], "structure": {"cell": {"a": 6.953, "b": 7.189, "c": 10.323}, "sites": [["Cu", "4e", 0, 0.25, 0.6187], ["Mn", "4a", 0, 0, 0], ["Nb", "4c", 0.25, 0.25, 0.25], ["S", "8h", 0, 0.0052, 0.2518], ["S", "8i", 0.2382, 0.25, 0.0104]], "relaxed_in": "r²SCAN", "starting_structure": "a calculated one from the Alexandria database"}, "values": {"filled_shells": {"Cu 3d": {"electrons_per_atom": 9.6, "centre_eV": -2.47, "lower_mark_eV": -4.4, "upper_mark_eV": -1.3}, "Mn 3d": {"electrons_per_atom": 5.3, "centre_eV": -3.34, "lower_mark_eV": -5.0, "upper_mark_eV": -1.2}, "Nb 4d": {"electrons_per_atom": 3.8, "centre_eV": null, "lower_mark_eV": null, "upper_mark_eV": -0.7}, "S 3p": {"electrons_per_atom": 4.7, "centre_eV": -3.87, "lower_mark_eV": -5.8, "upper_mark_eV": -1.3}}, "states_at_the_fermi_level_per_eV_per_atom": 0.36, "mean_states_per_eV_per_atom_in_ranges_from_the_fermi_level": {"−1.5 to 0 eV": 0.49, "−0.3 to 0 eV": 0.37, "0 to 0.3 eV": 0.33, "0 to 1.5 eV": 0.49}, "shares_at_the_fermi_level_percent": {"S 3p": 39, "Nb 4d": 33, "Mn 3d": 15, "Cu 3d": 7, "the rest": 6}, "states_at_the_fermi_level_per_eV_per_atom_of_its_element": {"Cu 3d": 0.18, "Mn 3d": 0.37, "Nb 4d": 0.82, "S 3p": 0.24}}, "ground_state": {"method": "r²SCAN", "program": "our DFT code", "energy_above_hull_meV_per_atom": 41, "magnetic_order": "antiferromagnetic"}, "notes_on_the_results": {"notes": ["Part of Nb 4d lies far down, among the s bands, which pull its lower mark down to −10.0 eV, and can pull its centre too, which comes out at −3.89 eV, so neither is given as a value.", "Within 1.5 eV of the Fermi level the density of states, per eV and atom and averaged over about 0.1 eV, is highest (1.07) at the lower end of that range. Within 1.5 eV of the Fermi level it is lowest (0.29) at −0.35 eV."]}, "run_times": {"this_property": ["Our DFT code, r²SCAN single point with density of states (14 atoms, 6×6×6 k-mesh, 12×12×12 k-mesh for the density of states, spin-polarised): 2.3 min on 16 vCPUs (AMD EPYC)."]}}